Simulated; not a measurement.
{"title": "A matched pair for the selective deposition of HfO₂: HfCp₂Me₂, with aniline as the inhibitor, on Cu(111) and on HfO₂", "precursor": "HfCp₂Me₂ [bis(cyclopentadienyl)dimethylhafnium]", "inhibitor": "aniline", "co-reactant": "H₂O [water]", "series": ["Selective deposition: each precursor, after aniline, on two surfaces. The first is bare Cu(111), and the second is amorphous HfO₂ with 6.7 OH per nm²", "Selective deposition: HfCp₂Me₂ [bis(cyclopentadienyl)dimethylhafnium], after each inhibitor, on two surfaces. The first is bare Cu(111), and the second is amorphous HfO₂ with 6.7 OH per nm²"], "method": "Plane-wave PAW DFT, on periodic slabs. Learned potentials quenched any glass and proposed the poses and paths, and r²SCAN+rVV10 refined the lowest, so it gives the structures, bond lengths and charges. The other functionals' energies are single points on those structures, with hybrids only where the slab has a gap. A lower pose or path may exist, and only a few sorts of first reaction were searched. On a layer those were up to three sorts at what is left of the surface, and one attack on the inhibitor.", "known_errors": "Such calculations failed our test of whether they predict a measured selectivity. A kinetic rule, which we fixed beforehand, turned their energies into a call of growth on one surface, on the other, or with no selectivity. It was right for 22 of 50 published cases (44%), where always saying “no selectivity” is right for 25. Of the 25 selective cases it got 6 and had 3 backwards, and it called 9 of the other 25 selective. Where all the functionals agreed it was right for 19 of 38. On 24 further cases it got 11, as does that same guess. This tests the slabs, the energies and that rule together, and says nothing of any one energy's accuracy. The simpler comparisons of rates that are given here weren't tested themselves, and neither they nor the methods' agreement should be read as a forecast of whether or where a film grows. Each surface is one small, ideal patch, which is taken to stay as it is. A rate is that of the most reactive site that was found, however scarce, so a face with few such sites can seem as reactive as one with many. Steps, grain boundaries, dirt, later reactions, the precursor's decomposition in the gas and the growth of nuclei are left out, so a ratio of first steps' rates isn't a film's selectivity. This method's transition states missed our check against measurements: r²SCAN+rVV10 put 18 of 19, mostly of small molecules on silicon and metals, lower against the gas than experiments do, and was off by 0.38 eV on average (76% of their mean size, or 3.7 decades in a rate at 250 °C), and rev-vdW-DF2 by 0.30 eV (59%). A second check judged r²SCAN+rVV10's mean errors by pass marks that we fixed beforehand. Its measurements are mostly of small molecules, and its desorptions mostly of weakly bound ones, near 200 K. The 55 free-energy barriers to desorption from metals were 22% off, mostly too high, which passes, but is no better than guessing one value for all (rev-vdW-DF2 was 30% off, mostly too low, and misses). Without Au and Ag r²SCAN+rVV10's error is 32%, which would miss. The 31 on bare oxides and graphite were 18% off, which passes (rev-vdW-DF2 was 29% off, and misses). The 20 prefactors of desorption were 1.5 decades off, mostly too high, which only just passes, but is no better than guessing one value for all. The 16 free-energy barriers to a first reaction on metals were 26% off, mostly too low, which misses (rev-vdW-DF2 was 26% off, mostly too low, and misses). The 14 free-energy barriers to a layer's decomposition on metals were 51% off, mostly too high, which misses, and is no better than guessing one value for all (rev-vdW-DF2 was 50% off, and misses). The worst was four times too high, in a perfect layer that left its fragments no free site, and 3 more layers gave no value. The 10 chances that a precursor reacts at a collision were 4.2 decades off, too high in 8, which misses, and is no better than guessing one value for all (rev-vdW-DF2 was 4.0 decades off, too high in 8, and misses). About half of those references are our estimates from the dose that saturates a face, whereas the calculation is for its best site. The 12 chances that H₂ or CH₄ reacts at a collision with a metal were 1.6 decades off, too high in 12, which passes (rev-vdW-DF2 was 1.0 decades off, too high in 10, and passes). The 43 full layers' densities were 27% off, which misses. On metals the outcome was right for 42 of 43 molecules that react on heating, and 18 of 27 that leave whole, which misses. Another 5 of its slowest cases hadn't ended. No rate was checked for a precursor of Mo, Ru or Hf, on a native oxide, or for any precursor on a layer.", "definitions": "Energies are electronic ones, in eV, with no zero-point term. A binding energy, a top and a reaction energy count from the surface and the molecule apart, and are negative where they lie lower. A reaction's top is its highest saddle, or what stands in for one, and its products may lie higher still. Its barrier is that top above the whole molecule's bound state, as it's given. No barrier was searched between that state and the gas or a path's start, so the desorption barrier is taken as the binding's size. A reaction's values are those of the site where its path was followed, and its product may lie lower at another. A table of the fastest reaction's rates takes each method's own fastest at each temperature. But on a layer each reaction's way in from the gas was followed too, and gives the top where it's the harder step. A layer's loss counts from the intact layer, with any co-reactant apart. It's that of one of the better-held molecules, so a weaker one may go sooner, and the last ones later. A method that has no value for it is given r²SCAN+rVV10's in the fates. Those and the uptakes are a freshly dosed layer's, before any co-reactant. A star marks what is bound to the surface, and ·H a molecule or ligand that has taken up a hydrogen.", "rates": {"about": "Rates are by transition-state theory, from each named method's energies on r²SCAN+rVV10's structures, with a value for each temperature. The spread is the range of the methods' logarithms. rev-vdW-DF2 and optB88-vdW are close kin, so their agreement shows little. Gases are ideal, with their translation, rigid rotation, symmetry number and spin. Calculated vibrations are r²SCAN+rVV10's harmonic ones, of the whole molecule and of the surface's light atoms that it engages. A small imaginary one counts as real, and any under 50 cm⁻¹ is raised to that. Estimated vibrations come from a rule of ours, which turns a gas's rigid motions into soft vibrations and is fitted to calculated ones, so their prefactors are only typical ones. On 919 calculated states, most of them outside that fit, it misses the free energy's thermal part by 12% on average (about 13-fold in a rate at 280 °C), and by far more with bulky ligands, so it's shifted to match a like calculated state where there is one. For a bulky precursor that is bonded or reacting on an insulator's layer, that shift instead comes from fits of ours to how tightly its structure is held, made on about 4,000 calculated states. With each face left out in turn, they miss those states' thermal part by 5% on average (about threefold in a rate at 250 °C). They're less sure in the most crowded states, and at a top that is no saddle. On a conductor's layer the same fits are used, and are less sure, since they were made on insulators. They're corrected there by half of their mean miss on the clean face, for that precursor or else for others. Every site is taken to cover 0.2 nm², to match the calculated one, to ignore its neighbours and to trap each molecule that strikes it while it's empty. Desorption follows from that by detailed balance. “At once” marks a constant over kT/h, about 10¹³ s⁻¹, where this theory fails and no spread is given. A reaction's rate is how fast an unreacted site is converted for good, if that were its only reaction. A product can fall back until its by-product leaves, or until a further step uses it up, which is assumed to take a second. Only the time that a site spends unreacted is counted, so a rate can exceed that step's. A layer's group that leaves as a molecule counts as lost only once it's in the gas. An H atom that splits off an arriving molecule on a metal is assumed not to return. The rate includes the wait for a molecule, so it can't exceed the collisions, and methods that all reach that limit may still differ on the barrier. Tunnelling, other conformers and a weakly bound molecule's free gliding are left out, so the spread isn't the whole error. These are single steps on an ideal face, and not rates of growth.", "celsius": [150, 250, 350], "pressures_Pa": {"precursor": 10, "inhibitor": 100, "co-reactant": 100}}, "surfaces": {"Cu(111)": {"is": "bare Cu(111)", "work_function_eV": {"r²SCAN+rVV10": 4.93}}, "HfO₂": {"is": "amorphous HfO₂ with 6.7 OH per nm²", "note": "This is one patch of 1.2 nm² of one glass, whose sites differ from each other and from other patches'.", "slab's_band_edges_from_the_vacuum_eV": {"r²SCAN+rVV10": {"highest_filled": -5.69, "lowest_empty": -1.4}, "HSE06-D3(BJ)": {"highest_filled": -6.39, "lowest_empty": -1.07}}}}, "precursor_on_the_clean_surfaces": {"Cu(111)": {"cell": "0.88 nm², 64 atoms before the gas, 4×4 k-points and 510 eV", "whole_molecule": {"shortest_distances_Å": {"its H to the face's Cu": 1.99}, "bader_charge_of_the_bound_molecule_e": 0.03, "binding_energy_eV": {"r²SCAN+rVV10": -0.93, "rev-vdW-DF2": -0.69, "optB88-vdW": -0.87, "spread": "0.24 eV (26%)"}, "vibrations": "calculated", "desorption": {"log10_prefactor_per_second_at_250_C": 17.3, "log10_rate_constant_per_second": {"r²SCAN+rVV10": [7.1, 9.0, 10.4], "rev-vdW-DF2": [9.9, 11.3, 12.3], "optB88-vdW": [7.8, 9.7, 10.9], "spread": [2.8, 2.3, 1.9]}}}, "fastest_reaction_by_r²SCAN+rVV10_at_250_C": {"equation": "HfCp₂Me₂ → C₁₂H₁₅Hf* + H*, by C–H scission", "doubts": ["Some of these results are doubtful; see the notes after them."], "sort": "scission of one of its C–H bonds", "bader_charge_of_the_gas's_atoms_at_its_end_e": -0.74, "reaction_energy_eV": {"r²SCAN+rVV10": -0.82, "rev-vdW-DF2": -0.26, "optB88-vdW": -0.34, "spread": "0.56 eV (68%)"}, "vibrations": "calculated", "log10_prefactor_per_second_at_250_C": 12.9, "notes_on_the_results": {"doubts": ["By r²SCAN+rVV10 at 250 °C its H could return within a second, so its rate holds only if that H is carried off.", "Its reaction energy is that of a lower form of the product, to which no way was calculated."]}}, "other_reactions": [{"equation": "HfCp₂Me₂ → HfC₁₁H₁₃* + CH₃*", "doubts": ["Some of these results are doubtful; see the notes after them."], "r²SCAN+rVV10": {"reaction_energy_eV": -0.92}, "notes_on_the_results": {"doubts": ["Its top is a constrained structure, and no saddle.", "At 250 °C its product mostly falls back.", "On its path the molecule comes near its periodic image, so the values include that contact."]}}, {"equation": "HfCp₂Me₂ → Hf(C₅H₅)₂Me* + Me*", "doubts": ["Its top is the highest structure on the lowest way through all that DFT's search calculated, and may be no true saddle.", "Some of these results are doubtful; see the notes after them."], "r²SCAN+rVV10": {"reaction_energy_eV": -0.95}, "notes_on_the_results": {"doubts": ["At 250 °C its product mostly falls back.", "Its top has no imaginary vibration among the atoms that were moved, so it's very flat, or needs more of the face to move."]}}, {"equation": "HfCp₂Me₂ → Hf(C₅H₅)Me₂* + C₅H₅*", "doubts": ["Some of these results are doubtful; see the notes after them."], "r²SCAN+rVV10": {"reaction_energy_eV": -0.96}, "notes_on_the_results": {"doubts": ["At 250 °C its product mostly falls back.", "On its path the molecule comes near its periodic image, so the values include that contact."]}}]}}, "inhibitor_on_the_clean_surfaces": {"Cu(111)": {"cell": "0.88 nm², 64 atoms before the gas, 4×4 k-points and 510 eV", "whole_molecule": {"shortest_distances_Å": {"its N to the face's Cu": 2.21}, "bader_charge_of_the_bound_molecule_e": 0.06, "binding_energy_eV": {"r²SCAN+rVV10": -1.18, "rev-vdW-DF2": -0.86, "optB88-vdW": -0.96, "spread": "0.32 eV (27%)"}, "vibrations": "calculated", "desorption": {"log10_prefactor_per_second_at_250_C": 17.2, "log10_rate_constant_per_second": {"r²SCAN+rVV10": [4.3, 6.8, 8.4], "rev-vdW-DF2": [8.1, 9.8, 11.0], "optB88-vdW": [6.9, 8.9, 10.2], "spread": [3.8, 3.0, 2.6]}}}, "fastest_reaction_by_r²SCAN+rVV10_at_250_C": {"equation": "aniline → NHPh* + H*, by N–H scission", "doubts": ["Some of these results are doubtful; see the notes after them."], "sort": "scission of its N–H bond", "lengths_at_its_top_Å": {"N–H, parting": 1.62}, "bader_charge_of_the_gas's_atoms_at_its_end_e": -0.78, "reaction_energy_eV": {"r²SCAN+rVV10": -0.78, "rev-vdW-DF2": -0.26, "optB88-vdW": -0.29, "spread": "0.52 eV (67%)"}, "vibrations": "calculated", "log10_prefactor_per_second_at_250_C": 12.5, "notes_on_the_results": {"doubts": ["By r²SCAN+rVV10 at 250 °C its H could return within a second, so its rate holds only if that H is carried off.", "Its reaction energy is that of a lower form of the product, to which no way was calculated."]}}, "other_reactions": [{"equation": "aniline → C₆H₆N* + H*, by C–H scission", "r²SCAN+rVV10": {"reaction_energy_eV": -0.48}}]}, "HfO₂": {"cell": "1.19 nm², 105 atoms before the gas, 1×1 k-points and 540 eV", "whole_molecule": {"shortest_distances_Å": {"its N to the face's Hf": 2.45, "its H to the face's O": 1.93}, "bader_charge_of_the_bound_molecule_e": 0.05, "binding_energy_eV": {"r²SCAN+rVV10": -1.4, "rev-vdW-DF2": -1.18, "optB88-vdW": -1.42, "HSE06-D3(BJ)": -1.54}, "vibrations": "calculated", "desorption": {"log10_prefactor_per_second_at_250_C": 18.3, "log10_rate_constant_per_second": {"r²SCAN+rVV10": [3.1, 6.0, 8.0], "rev-vdW-DF2": [5.7, 8.1, 9.7], "optB88-vdW": [2.8, 5.8, 7.8], "HSE06-D3(BJ)": [1.4, 4.7, 6.9], "ωB97M-V": [1.9, 5.1, 7.2], "spread": [4.3, 3.4, 2.8]}}}, "fastest_reaction_by_r²SCAN+rVV10_at_250_C": {"equation": "OH* + aniline → NHPh* + H₂O", "sort": "condensation of its N–H with the face's O–H group", "lengths_at_its_top_Å": {"N–H, parting": 1.44, "H–O, forming": 1.11, "Hf–N, forming": 2.28}, "reaction_energy_with_the_by_product_in_the_gas_eV": {"r²SCAN+rVV10": 0.28, "rev-vdW-DF2": 0.39, "optB88-vdW": 0.29, "HSE06-D3(BJ)": 0.1, "ωB97M-V": 0.25, "spread": "0.29 eV (104%)"}, "desorption_barrier_of_the_by_product_eV": {"r²SCAN+rVV10": 0.63, "rev-vdW-DF2": 0.58, "optB88-vdW": 0.65, "HSE06-D3(BJ)": 0.58, "ωB97M-V": 0.6, "spread": "0.07 eV (11%)"}, "vibrations": "calculated", "log10_prefactor_per_second_at_250_C": 13.2}, "other_reactions": [{"equation": "aniline → aniline*, which only swaps a proton with the face", "doubts": ["Some of these results are doubtful; see the notes after them."], "r²SCAN+rVV10": {"reaction_energy_eV": -1.37}, "notes_on_the_results": {"doubts": ["At 250 °C its product mostly falls back.", "Its saddle is very loose, or another motion's.", "Bonds other than its own changed too, and the energies include that.", "Its product is the whole molecule again, so its energy is no scission's, and its rate is only that of the swap."]}}]}}, "inhibitor_layers": {"Cu(111)": {"form": "a layer of C₆H₆N from aniline, held by N–Cu bonds (aniline → C₆H₆N* + ½ H₂)", "height_Å": 6.4, "bonds_to_the_face": {"N–Cu": {"for_each_molecule": 2.0, "mean_Å": 2.04}}, "share_of_the_face_hidden_from_above": 1.0, "widest_opening_from_above_Å": 0.1, "widest_opening_with_one_missing_Å": 1.8, "energy_of_adding_the_first_eV": {"r²SCAN+rVV10": -0.46, "rev-vdW-DF2": -0.1, "optB88-vdW": -0.18, "spread": "0.36 eV (78%)"}, "loss_by_H₂O": {"equation": "C₆H₆N* + H₂O → aniline + OH*", "doubts": ["Some of these results are doubtful; see the notes after them."], "reaction_energy_with_the_by_product_in_the_gas_eV": {"r²SCAN+rVV10": 0.24, "rev-vdW-DF2": 0.18, "optB88-vdW": 0.34, "spread": "0.16 eV (67%)"}, "the_same_with_the_product_settled_to_a_lower_form_which_the_rates_do_not_use_eV": {"r²SCAN+rVV10": 0.1, "rev-vdW-DF2": 0.03, "optB88-vdW": 0.17, "spread": "0.14 eV (140%)"}, "vibrations": "calculated", "log10_rate_per_molecule_per_second": {"r²SCAN+rVV10": [0.7, 0.9, 1.0], "rev-vdW-DF2": [-0.9, -0.4, 0.0], "optB88-vdW": [-0.5, 0.0, 0.3], "spread": [1.6, 1.0]}, "notes_on_the_results": {"doubts": ["The layer is crowded, in that its weakest molecule gains 0.6 eV less than a lone one in r²SCAN+rVV10. Any one molecule's loss can relieve that, so a fast loss may only thin the layer."]}}, "notes_on_the_results": {"doubts": ["At 200 °C, with the inhibitor at 100 Pa and what it gives off at 0.1 Pa, this layer's free energy is about 1.2 eV a cell above that of the clean face, by r²SCAN+rVV10 and a lone molecule's thermal terms. So it would fill only with more of the inhibitor, or less of that gas."]}}, "HfO₂": {"form": "a layer of C₆H₆N from aniline, held by N–Hf bonds, in place of some of the face's OH (aniline + OH* → C₆H₆N* + H₂O)", "molecules_in_the_cell": 5, "molecules_per_nm2": 4.2, "height_Å": 4.2, "bonds_to_the_face": {"N–Hf": {"for_each_molecule": 1.6, "mean_Å": 2.26}}, "share_of_the_face_hidden_from_above": 0.95, "widest_opening_from_above_Å": 1.2, "widest_opening_with_one_missing_Å": 2.3, "face's_protons_left_in_the_cell": {"O–H": 3}, "energy_of_adding_the_first_eV": {"r²SCAN+rVV10": 0.23, "rev-vdW-DF2": 0.34, "optB88-vdW": 0.24, "HSE06-D3(BJ)": 0.04, "ωB97M-V": 0.19, "spread": "0.30 eV (130%)"}, "loss_by_heat": {"equation": "C₆H₆N* + H* → aniline", "doubts": ["Some of these results are doubtful; see the notes after them."], "reaction_energy_with_the_by_product_in_the_gas_eV": {"r²SCAN+rVV10": 1.11, "rev-vdW-DF2": 0.84, "optB88-vdW": 1.06, "HSE06-D3(BJ)": 1.26, "ωB97M-V": 1.13, "spread": "0.42 eV (38%)"}, "vibrations": "calculated and estimated", "log10_rate_per_molecule_per_second": {"r²SCAN+rVV10": [4.8, 6.9], "rev-vdW-DF2": [4.3, 6.7, 8.0], "optB88-vdW": [0.9, 4.2, 6.4], "HSE06-D3(BJ)": [0.2, 3.6, 5.9], "ωB97M-V": [0.3, 3.7, 6.0]}, "notes_on_the_results": {"doubts": ["A stretch of its way has no located saddle, and a higher one may lie there.", "Its top has no imaginary vibration among the atoms that were moved, so it's very flat, or needs more of the face to move.", "The layer is crowded, in that its weakest molecule gains 0.5 eV less than a lone one in r²SCAN+rVV10. Any one molecule's loss can relieve that, so a fast loss may only thin the layer."]}}, "loss_by_H₂O": {"equation": "C₆H₆N* + H₂O → aniline + OH*", "doubts": ["Some of these results are doubtful; see the notes after them."], "reaction_energy_with_the_by_product_in_the_gas_eV": {"r²SCAN+rVV10": -0.2, "rev-vdW-DF2": -0.23, "optB88-vdW": -0.03, "HSE06-D3(BJ)": 0.04, "ωB97M-V": -0.04, "spread": "0.27 eV (135%)"}, "vibrations": "calculated", "log10_rate_per_molecule_per_second": {"r²SCAN+rVV10": [4.2, 4.4, 4.0], "rev-vdW-DF2": [3.8, 3.4, 3.1], "optB88-vdW": [4.4, 4.0, 3.7], "HSE06-D3(BJ)": [3.1, 2.9, 2.7], "ωB97M-V": [3.3, 3.4, 3.1]}, "notes_on_the_results": {"doubts": ["A stretch of its way has no located saddle, and a higher one may lie there.", "One of its bonds parts where no saddle was located, so its saddle is that of another stage.", "The layer is crowded, in that its weakest molecule gains 0.5 eV less than a lone one in r²SCAN+rVV10. Any one molecule's loss can relieve that, so a fast loss may only thin the layer."]}}, "notes_on_the_results": {"doubts": ["At 200 °C, with the inhibitor at 100 Pa and what it gives off at 0.1 Pa, this layer's free energy is about 1.2 eV a cell above that of the clean face, by r²SCAN+rVV10 and a lone molecule's thermal terms. So it would fill only with more of the inhibitor, or less of that gas."]}}}, "precursor_on_a_full_layer": {"Cu(111)": {"note": "These take the layer as given, though r²SCAN+rVV10 doesn't show it to stay at 350 °C.", "cell": "1.48 nm², with 212 atoms in the slab and its layer, 2×2 k-points and a cutoff of 510 eV", "not_searched": ["The clean face's reaction HfCp₂Me₂ → C₁₂H₁₅Hf* + H*, by C–H scission wasn't searched here.", "The clean face's reaction HfCp₂Me₂ → Hf(C₅H₅)Me₂* + C₅H₅* wasn't searched here.", "The products of scission of its Hf–Me bond didn't keep their bonds as DFT relaxed them."], "whole_molecule": {"shortest_distances_Å": {"its H to an inhibitor's H": 2.21}, "height_of_its_Hf_above_the_undisturbed_layer's_highest_heavy_atom_Å": 4.3, "bader_charge_of_the_bound_molecule_e": 0.0, "binding_energy_eV": {"r²SCAN+rVV10": -0.48, "rev-vdW-DF2": -0.45, "optB88-vdW": -0.65, "spread": "0.20 eV (42%)"}, "vibrations": "estimated", "desorption": {"log10_rate_constant_per_second": {"r²SCAN+rVV10": ["at once", "at once", "at once"], "rev-vdW-DF2": ["at once", "at once", "at once"], "optB88-vdW": [11.4, 12.6, "at once"]}}}}, "HfO₂": {"note": "These take the layer as given, though r²SCAN+rVV10 doesn't show it to stay at 150 or 250 or 350 °C.", "cell": "1.19 nm², with 160 atoms in the slab and its layer, 1×1 k-points and a cutoff of 540 eV", "not_searched": ["The clean face's reaction HfCp₂Me₂ → Hf(C₅H₅)₂Me* + Me* wasn't searched here."], "whole_molecule": {"shortest_distances_Å": {"its H to an inhibitor's C": 2.57}, "height_of_its_Hf_above_the_undisturbed_layer's_highest_heavy_atom_Å": 1.6, "bader_charge_of_the_bound_molecule_e": -0.01, "binding_energy_eV": {"r²SCAN+rVV10": -0.67, "rev-vdW-DF2": -0.58, "optB88-vdW": -0.85, "HSE06-D3(BJ)": -0.72, "ωB97M-V": -0.8, "spread": "0.27 eV (40%)"}, "vibrations": "estimated", "desorption": {"log10_prefactor_per_second_at_250_C": 17.8, "log10_rate_constant_per_second": {"r²SCAN+rVV10": [11.1, 12.4, "at once"], "rev-vdW-DF2": [12.3, "at once", "at once"], "optB88-vdW": [9.0, 10.7, 11.8], "HSE06-D3(BJ)": [10.6, 12.0, 12.9], "ωB97M-V": [9.5, 11.1, 12.2], "spread": [3.3, null, null]}}}, "fastest_reaction_by_r²SCAN+rVV10_at_250_C": {"equation": "[C₆H₆N]* + HfCp₂Me₂ → Me* + [C₆H₆N]Hf(C₅H₅)₂Me, where the inhibitor's group is in square brackets", "doubts": ["Some of these results are doubtful; see the notes after them."], "sort": "an attack at the N that anchors the inhibitor, with a ligand going to the face's Hf", "lengths_at_its_top_Å": {"Hf–C, parting": 2.62, "Hf–N, forming": 2.85, "C–Hf, forming": 2.35}, "desorption_barrier_of_the_by_product_eV": {"r²SCAN+rVV10": 0.96, "rev-vdW-DF2": 0.86, "optB88-vdW": 1.24, "HSE06-D3(BJ)": 1.07, "ωB97M-V": 1.11, "spread": "0.38 eV (40%)"}, "vibrations": "estimated", "log10_prefactor_per_second_at_250_C": 10.3, "notes_on_the_results": {"doubts": ["Other bonds changed too, or an inhibitor was pushed up, and the energies include that."]}}}}, "precursor_on_a_layer_with_one_molecule_missing": {"Cu(111)": {"note": "These take the layer as given, though r²SCAN+rVV10 doesn't show it to stay at 350 °C.", "cell": "1.48 nm², with 199 atoms in the slab and its layer, 2×2 k-points and a cutoff of 510 eV", "not_searched": ["The clean face's reaction HfCp₂Me₂ → C₁₂H₁₅Hf* + H*, by C–H scission wasn't searched here.", "The clean face's reaction HfCp₂Me₂ → Hf(C₅H₅)Me₂* + C₅H₅* wasn't searched here.", "The products of scission of its Hf–Me bond didn't keep their bonds as DFT relaxed them."], "whole_molecule": {"shortest_distances_Å": {"its H to an inhibitor's H": 2.23}, "height_of_its_Hf_above_the_undisturbed_layer's_highest_heavy_atom_Å": 3.8, "bader_charge_of_the_bound_molecule_e": -0.01, "binding_energy_eV": {"r²SCAN+rVV10": -0.56, "rev-vdW-DF2": -0.51, "optB88-vdW": -0.75, "spread": "0.24 eV (43%)"}, "vibrations": "estimated", "desorption": {"log10_rate_constant_per_second": {"r²SCAN+rVV10": [12.5, "at once", "at once"], "rev-vdW-DF2": ["at once", "at once", "at once"], "optB88-vdW": [10.2, 11.6, 12.6]}}}}, "HfO₂": {"note": "These take the layer as given, though r²SCAN+rVV10 doesn't show it to stay at 150 or 250 or 350 °C.", "cell": "1.19 nm², with 149 atoms in the slab and its layer, 1×1 k-points and a cutoff of 540 eV", "not_searched": ["The clean face's reaction HfCp₂Me₂ → Hf(C₅H₅)₂Me* + Me* wasn't searched here."], "whole_molecule": {"shortest_distances_Å": {"its C to an inhibitor's H": 2.78}, "bader_charge_of_the_bound_molecule_e": -0.01, "binding_energy_eV": {"r²SCAN+rVV10": -0.79, "rev-vdW-DF2": -0.67, "optB88-vdW": -0.97, "HSE06-D3(BJ)": -0.85, "ωB97M-V": -0.92, "spread": "0.30 eV (38%)"}, "vibrations": "estimated", "desorption": {"log10_prefactor_per_second_at_250_C": 17.8, "log10_rate_constant_per_second": {"r²SCAN+rVV10": [9.7, 11.2, 12.3], "rev-vdW-DF2": [11.1, 12.4, "at once"], "optB88-vdW": [7.6, 9.6, 10.9], "HSE06-D3(BJ)": [9.0, 10.7, 11.8], "ωB97M-V": [8.1, 10.0, 11.2], "spread": [3.5, 2.8, null]}}}, "fastest_reaction_by_r²SCAN+rVV10_at_250_C": {"equation": "[C₆H₅N]H* + HfCp₂Me₂ → [C₆H₅N]Hf(C₅H₅)₂Me* + CH₄, where the inhibitor's group is in square brackets", "doubts": ["Some of these results are doubtful; see the notes after them."], "sort": "an attack at the inhibitor's own N–H", "lengths_at_its_top_Å": {"N–H, parting": 1.37, "Hf–C, parting": 2.57, "H–C, forming": 1.33, "Hf–N, forming": 2.53}, "desorption_barrier_of_the_by_product_eV": "The products lie under 0.1 eV higher apart than where the path ended, which may be a strained state.", "vibrations": "calculated and estimated", "log10_prefactor_per_second_at_250_C": 10.9, "notes_on_the_results": {"doubts": ["Other bonds changed too, or an inhibitor was pushed up, and the energies include that."]}}, "other_reactions": [{"equation": "O–H* + HfCp₂Me₂ → O–Hf(C₅H₅)₂Me* + CH₄", "doubts": ["Some of these results are doubtful; see the notes after them."], "notes_on_the_results": {"doubts": ["The search drew one of the face's own O atoms 2.3 Å up in the products, and the energies include that. No barrier to that was calculated.", "Other bonds changed too, or an inhibitor was pushed up, and the energies include that."]}}, {"equation": "O–H* + HfCp₂Me₂ → O–Hf(C₅H₅)Me₂* + CpH", "doubts": ["Some of these results are doubtful; see the notes after them."], "notes_on_the_results": {"doubts": ["Its saddle wasn't followed down to the reactants and the products.", "The search drew one of the face's own O atoms 2.2 Å up, and the energies include that. No barrier to that was calculated.", "The search drew one of the face's own O atoms 2.3 Å up in the products, and the energies include that. No barrier to that was calculated.", "Other bonds changed too, or an inhibitor was pushed up, and the energies include that."]}}]}}, "comparison": {"about": "These are calculated steps on ideal slabs, and no forecast of whether or where a film grows, even where the methods agree. A rule that we built on such steps called 22 of 50 published cases of selective deposition rightly (44%), where always saying “no selectivity” gets 25. What follows comes from the same states as the rates above. The precursor's uptake is how often an empty site gains it for at least a second. Where the bound molecule stays that long, every collision is assumed to count, less any that a calculated saddle before that state turns back. Otherwise it's the collisions times the chance of its likeliest reaction that leaves its central atom there. It has a range where a product can fall back or carry that atom off, or where the whole molecule, if it ignored its neighbours, would fill most sites but leaves within a second, as the further step that uses that state up takes a second or no time. Where r²SCAN+rVV10 has a by-product leave within that second, its calculated exit is the further step, and gives no range. By our own criterion the inhibitor stays where a lone molecule takes the layer's form within 100 s at 100 Pa, and then can't return to the gas within a second. A form that loses an H to a metal, or an acidic one to a bare metallic nitride's N or a metal's adsorbed O (whose hop to the metal is assumed), stays instead unless it's over 0.2 eV uphill in free energy, with that H adsorbed or gone as H₂ at 0.1 Pa, and always where we lack the H's energy. The layer is then taken to be complete, unless heat removes one of its molecules, or takes one over the top of a scission on a metal (other than a β hydrogen's), within a second, which may only thin it, and the precursor then has no rate. Nor has it where a form that wouldn't last crosses such a top, or loses one of two fragments other than H, sooner than it returns to the gas. Otherwise, where no form stays the surface is taken to be clean, though a few molecules may still break there, and where only another form does, whose layer wasn't calculated, the precursor has no rate. A layer is full by our own cut-off on what a further molecule gains, and a missing molecule's site is as it was before the inhibitor came. Further bonds, cross-links and reactions of a molecule's leftover ligands are left out, and only a few sorts of loss were searched. A form that has given off a by-product is assumed not to return, though on a hydroxylated oxide it might, by taking a neighbouring OH's proton.", "the_inhibitor's_fate": {"Cu(111)": {"note": "These leave out its decomposition, which has no calculated rate.", "r²SCAN+rVV10": ["stays but may not fill its layer", "stays only if its by-product can't return", "doesn't stay"], "rev-vdW-DF2": ["doesn't stay", "doesn't stay", "doesn't stay"], "optB88-vdW": ["doesn't stay", "doesn't stay", "doesn't stay"]}, "HfO₂": {"r²SCAN+rVV10": ["thins or decomposes", "thins or decomposes", "thins or decomposes"], "rev-vdW-DF2": ["thins or decomposes", "thins or decomposes", "thins or decomposes"], "optB88-vdW": ["thins or decomposes", "thins or decomposes", "thins or decomposes"], "HSE06-D3(BJ)": ["thins or decomposes", "thins or decomposes", "thins or decomposes"], "ωB97M-V": ["reacts too slowly to stay", "thins or decomposes", "thins or decomposes"]}}, "log10_of_the_precursor's_uptake_on_Cu(111)_over_that_on_HfO₂": {"without the inhibitor": {"r²SCAN+rVV10": ["-4.5 to -0.5", "-3.2 to -0.3", "-2.4 to -0.1"], "rev-vdW-DF2": ["-6.7 to -3.0", "-5.1 to -2.3", "-3.9 to -1.8"], "optB88-vdW": ["-9.4 to -4.0", "-6.0 to -3.1", "-4.7 to -2.5"], "spread": [4.9, 2.8, 2.4]}}, "at_250_C": {"the inhibitor": "By r²SCAN+rVV10, on Cu(111) the inhibitor stays only if its by-product can't return, and on HfO₂ it thins or decomposes. On Cu(111) the layer's form lasts only if the H that it loses is carried off. On Cu(111) H₂O removes a better-held molecule of the layer in about 10^-1 s (C₆H₆N* + H₂O → aniline + OH*, +0.2 eV), which may only thin it, as it's crowded. What that leaves can differ from the calculated gap. On Cu(111) the full layer's free energy is about 1.7 eV a cell above that of the clean face, with its by-product at 0.1 Pa, so it may not fill. On Cu(111) no rate is given for the layer's loss by heat. On HfO₂ heat removes a better-held molecule of the layer in very roughly 10^-5 s (C₆H₆N* + H* → aniline, +1.1 eV). What that leaves can differ from the calculated gap. On HfO₂ H₂O removes a better-held molecule of the layer in very roughly 10^-4 s (C₆H₆N* + H₂O → aniline + OH*, -0.2 eV). What that leaves can differ from the calculated gap. By rev-vdW-DF2 and optB88-vdW, on Cu(111) it doesn't stay.", "without the inhibitor": "By r²SCAN+rVV10, on Cu(111) the precursor is taken up by reacting (HfCp₂Me₂ → C₁₂H₁₅Hf* + H*, by C–H scission), at about 10^-2 s⁻¹, or at very roughly 10^1 s⁻¹ if the product of another path (HfCp₂Me₂ → Hf(C₅H₅)₂Me* + Me*), which can fall back, is used up at once. On Cu(111) that holds only if the H that it loses doesn't return, which is unlikely unless it reacts further, as the step is uphill in free energy even with that H gone as H₂. On HfO₂ the precursor is taken up by reacting (O–H* + HfCp₂Me₂ → O–Hf(C₅H₅)₂Me* + CH₄), at about 10^1 s⁻¹. Its calculated uptake is left undecided between the two by r²SCAN+rVV10, but at least tenfold faster on HfO₂ by rev-vdW-DF2 and optB88-vdW."}}, "run_times": {"about": "Measured hours of all the calculations that this pair draws on, most of which other records share. A card is a GPU.", "programs": ["dft", "dft", "PET-MAD-S 1.6.0", "dft-python", "simple-dftd3 1.7"], "r²SCAN+rVV10": {"core_hours": 3047.04, "card_hours": 0.21}, "rev-vdW-DF2": {"core_hours": 265.42}, "optB88-vdW": {"core_hours": 295.48}, "HSE06-D3(BJ)": {"core_hours": 106.76, "card_hours": 0.24}, "ωB97M-V": {"core_hours": 303.61, "card_hours": 0.52}, "searches, and other runs": {"core_hours": 1272.85, "card_hours": 0.38}}}